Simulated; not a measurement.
{"formula": "Y2Zr8O19", "space_group": "P-4m2", "property": "Raman spectrum", "method": {"name": "harmonic modes at Γ, from force constants, Born charges and Raman tensors by perturbation theory in r²SCAN, with Placzek's formula for a powder's areas at 532 nm and 300 K, off resonance", "program": "The DFT code, with our own scripts for the modes, their symmetries and their areas", "known_error": "In our tests on 40 insulators, half of 110 measured Raman lines were met within 1.4%, and nine in ten within 7%; none of those crystals had an imaginary mode at Γ."}, "notes": ["Strongest means of largest area. Widths aren't calculated, and a narrow line may stand taller.", "A mode whose frequency is imaginary or zero has no Raman strength.", "Only a few kinds of bond are examined in naming a mode's motion, so it may also stretch others.", "A negative frequency is an imaginary one.", "Stability away from Γ wasn't calculated.", "The remaining notes are on the crystal's structure and ground state.", "The gap in r²SCAN is typically 20 to 30% too narrow, by our tests."], "caution": "Some of these results are doubtful; see the notes after them.", "values": {"lines_allowed_by_symmetry": 56, "strongest_line_cm-1": null, "strongest_line_percent_of_area": null, "strongest_line_efficiency_1e-9_per_cm_per_sr": null, "total_efficiency_1e-9_per_cm_per_sr": null, "lines": [{"frequency_cm-1": -54, "symmetry": "B2", "area_percent_of_strongest": null, "kinetic_energy_and_motion": "O 85%; stretches Zr–O"}, {"frequency_cm-1": 34, "symmetry": "E", "area_percent_of_strongest": null, "kinetic_energy_and_motion": "Zr 53%, Y 24%, O 22%"}, {"frequency_cm-1": 37, "symmetry": "E", "area_percent_of_strongest": null, "kinetic_energy_and_motion": "Zr 69%, O 24%"}, {"frequency_cm-1": 59, "symmetry": "E", "area_percent_of_strongest": null, "kinetic_energy_and_motion": "Zr 80%"}, {"frequency_cm-1": 73, "symmetry": "E", "area_percent_of_strongest": null, "kinetic_energy_and_motion": "Y 44%, O 30%, Zr 26%"}, {"frequency_cm-1": 89, "symmetry": "E", "area_percent_of_strongest": null, "kinetic_energy_and_motion": "Zr 83%"}, {"frequency_cm-1": 93, "symmetry": "A1", "area_percent_of_strongest": null, "kinetic_energy_and_motion": "Zr 61%, O 25%"}, {"frequency_cm-1": 113, "symmetry": "E", "area_percent_of_strongest": null, "kinetic_energy_and_motion": "O 78%, Zr 19%"}, {"frequency_cm-1": 121, "symmetry": "B2", "area_percent_of_strongest": null, "kinetic_energy_and_motion": "O 37%, Zr 33%, Y 29%"}, {"frequency_cm-1": 121, "symmetry": "E", "area_percent_of_strongest": null, "kinetic_energy_and_motion": "Zr 84%, O 16%"}, {"frequency_cm-1": 129, "symmetry": "E", "area_percent_of_strongest": null, "kinetic_energy_and_motion": "Zr 88%"}, {"frequency_cm-1": 130, "symmetry": "E", "area_percent_of_strongest": null, "kinetic_energy_and_motion": "Zr 75%, O 25%"}, {"frequency_cm-1": 137, "symmetry": "E", "area_percent_of_strongest": null, "kinetic_energy_and_motion": "Zr 51%, O 49%; stretches Zr–O"}, {"frequency_cm-1": 155, "symmetry": "E", "area_percent_of_strongest": null, "kinetic_energy_and_motion": "Y 49%, Zr 44%"}, {"frequency_cm-1": 166, "symmetry": "A1", "area_percent_of_strongest": null, "kinetic_energy_and_motion": "Zr 42%, O 30%, Y 28%"}, {"frequency_cm-1": 173, "symmetry": "E", "area_percent_of_strongest": null, "kinetic_energy_and_motion": "O 86%; stretches Zr–O"}, {"frequency_cm-1": 193, "symmetry": "E", "area_percent_of_strongest": null, "kinetic_energy_and_motion": "O 72%, Y 27%"}, {"frequency_cm-1": 200, "symmetry": "B2", "area_percent_of_strongest": null, "kinetic_energy_and_motion": "Zr 57%, O 23%, Y 20%"}, {"frequency_cm-1": 231, "symmetry": "E", "area_percent_of_strongest": null, "kinetic_energy_and_motion": "O 83%, Zr 17%; stretches Zr–O"}, {"frequency_cm-1": 245, "symmetry": "A1", "area_percent_of_strongest": null, "kinetic_energy_and_motion": "Zr 59%, Y 21%, O 20%"}, {"frequency_cm-1": 262, "symmetry": "A1", "area_percent_of_strongest": null, "kinetic_energy_and_motion": "O 83%"}, {"frequency_cm-1": 271, "symmetry": "B2", "area_percent_of_strongest": null, "kinetic_energy_and_motion": "Zr 74%"}, {"frequency_cm-1": 272, "symmetry": "E", "area_percent_of_strongest": null, "kinetic_energy_and_motion": "O 93%; stretches Y–O"}, {"frequency_cm-1": 297, "symmetry": "B2", "area_percent_of_strongest": null, "kinetic_energy_and_motion": "O 79%, Zr 20%"}, {"frequency_cm-1": 299, "symmetry": "A1", "area_percent_of_strongest": null, "kinetic_energy_and_motion": "Zr 73%"}, {"frequency_cm-1": 310, "symmetry": "E", "area_percent_of_strongest": null, "kinetic_energy_and_motion": "O 93%; stretches Zr–O"}, {"frequency_cm-1": 313, "symmetry": "B2", "area_percent_of_strongest": null, "kinetic_energy_and_motion": "Zr 87%"}, {"frequency_cm-1": 330, "symmetry": "B2", "area_percent_of_strongest": null, "kinetic_energy_and_motion": "O 87%; stretches Zr–O"}, {"frequency_cm-1": 337, "symmetry": "A1", "area_percent_of_strongest": null, "kinetic_energy_and_motion": "Zr 96%"}, {"frequency_cm-1": 351, "symmetry": "E", "area_percent_of_strongest": null, "kinetic_energy_and_motion": "O 91%; stretches Zr–O"}, {"frequency_cm-1": 380, "symmetry": "E", "area_percent_of_strongest": null, "kinetic_energy_and_motion": "O 90%; stretches Zr–O"}, {"frequency_cm-1": 396, "symmetry": "A1", "area_percent_of_strongest": null, "kinetic_energy_and_motion": "O 91%"}, {"frequency_cm-1": 442, "symmetry": "B2", "area_percent_of_strongest": null, "kinetic_energy_and_motion": "O 97%"}, {"frequency_cm-1": 446, "symmetry": "E", "area_percent_of_strongest": null, "kinetic_energy_and_motion": "O 92%; stretches Zr–O"}, {"frequency_cm-1": 479, "symmetry": "E", "area_percent_of_strongest": null, "kinetic_energy_and_motion": "O 93%; stretches Zr–O"}, {"frequency_cm-1": 484, "symmetry": "E", "area_percent_of_strongest": null, "kinetic_energy_and_motion": "O 99%; stretches Zr–O"}, {"frequency_cm-1": 495, "symmetry": "E", "area_percent_of_strongest": null, "kinetic_energy_and_motion": "O 99%; stretches Y–O"}, {"frequency_cm-1": 499, "symmetry": "A1", "area_percent_of_strongest": null, "kinetic_energy_and_motion": "O 94%"}, {"frequency_cm-1": 515, "symmetry": "E", "area_percent_of_strongest": null, "kinetic_energy_and_motion": "O 99%; stretches Zr–O"}, {"frequency_cm-1": 524, "symmetry": "B2", "area_percent_of_strongest": null, "kinetic_energy_and_motion": "O 98%"}, {"frequency_cm-1": 554, "symmetry": "E", "area_percent_of_strongest": null, "kinetic_energy_and_motion": "O 100%; stretches Zr–O"}, {"frequency_cm-1": 555, "symmetry": "B2", "area_percent_of_strongest": null, "kinetic_energy_and_motion": "O 92%; stretches Y–O and Zr–O"}, {"frequency_cm-1": 567, "symmetry": "A1", "area_percent_of_strongest": null, "kinetic_energy_and_motion": "O 94%; stretches Zr–O"}, {"frequency_cm-1": 576, "symmetry": "B2", "area_percent_of_strongest": null, "kinetic_energy_and_motion": "O 92%"}, {"frequency_cm-1": 589, "symmetry": "E", "area_percent_of_strongest": null, "kinetic_energy_and_motion": "O 100%; stretches Zr–O"}, {"frequency_cm-1": 608, "symmetry": "E", "area_percent_of_strongest": null, "kinetic_energy_and_motion": "O 100%; stretches Zr–O"}, {"frequency_cm-1": 618, "symmetry": "E", "area_percent_of_strongest": null, "kinetic_energy_and_motion": "O 99%; stretches Zr–O"}, {"frequency_cm-1": 643, "symmetry": "A1", "area_percent_of_strongest": null, "kinetic_energy_and_motion": "O 81%"}, {"frequency_cm-1": 647, "symmetry": "B2", "area_percent_of_strongest": null, "kinetic_energy_and_motion": "O 83%"}, {"frequency_cm-1": 651, "symmetry": "A1", "area_percent_of_strongest": null, "kinetic_energy_and_motion": "O 81%, Zr 19%; stretches Zr–O"}, {"frequency_cm-1": 656, "symmetry": "B2", "area_percent_of_strongest": null, "kinetic_energy_and_motion": "O 84%, Zr 16%; stretches Zr–O"}, {"frequency_cm-1": 660, "symmetry": "A1", "area_percent_of_strongest": null, "kinetic_energy_and_motion": "O 88%; stretches Zr–O"}, {"frequency_cm-1": 666, "symmetry": "B2", "area_percent_of_strongest": null, "kinetic_energy_and_motion": "O 92%; stretches Zr–O"}, {"frequency_cm-1": 671, "symmetry": "E", "area_percent_of_strongest": null, "kinetic_energy_and_motion": "O 96%; stretches Y–O"}, {"frequency_cm-1": 676, "symmetry": "A1", "area_percent_of_strongest": null, "kinetic_energy_and_motion": "O 95%; stretches Zr–O"}, {"frequency_cm-1": 695, "symmetry": "B2", "area_percent_of_strongest": null, "kinetic_energy_and_motion": "O 99%; stretches Zr–O"}], "optical_modes_by_where_symmetry_allows_them": {"Raman": "13A1", "Raman and infrared": "15B2 + 28E"}, "mean_electronic_permittivity": 4.94}, "structure": {"cell": {"a": 3.623, "c": 26.03}, "sites": [["Y", "2g", 0, 0.5, 0.4415], ["Zr", "2g", 0, 0.5, 0.0488], ["Zr", "2g", 0, 0.5, 0.2454], ["Zr", "2g", 0, 0.5, 0.6555], ["Zr", "2g", 0, 0.5, 0.8532], ["O", "1a", 0, 0, 0], ["O", "1b", 0.5, 0.5, 0], ["O", "1c", 0.5, 0.5, 0.5], ["O", "2e", 0, 0, 0.1017], ["O", "2e", 0, 0, 0.2028], ["O", "2e", 0, 0, 0.3031], ["O", "2e", 0, 0, 0.4022], ["O", "2f", 0.5, 0.5, 0.0942], ["O", "2f", 0.5, 0.5, 0.1898], ["O", "2f", 0.5, 0.5, 0.287], ["O", "2f", 0.5, 0.5, 0.3855]], "relaxed_in": "r²SCAN", "starting_structure": "a calculated one from the Alexandria database"}, "ground_state": {"method": "r²SCAN", "program": "dft", "energy_above_hull_meV_per_atom": 103, "magnetic_order": "none"}, "notes_on_the_results": {"notes": ["Its lines under 50 cm⁻¹ aren't counted among the strongest, in the shares or in the efficiencies. They lie close to the laser's own line, and their areas go nearly as the inverse square of an unsure frequency. As calculated, and in percent of the strongest line above 50 cm⁻¹, those areas are under 1 at 34 and under 1 at 37 cm⁻¹.", "By the unsettled areas, the line of largest area above 50 cm⁻¹, at 262 cm⁻¹ and of symmetry A1, has an efficiency of 156 × 10⁻⁹ per cm and steradian, and 28% of the area of all the transverse lines above 50 cm⁻¹. Together, they have 550 × 10⁻⁹ per cm and steradian.", "No strongest line or area counts as a value, since the structure is unstable as calculated.", "In the vibration at 262 cm⁻¹, with the largest move of an atom taken as 0.1 Å, the first-order changes of length include −0.02 to +0.02 Å for Y–O (2.08 to 2.37 Å long) and −0.04 to +0.06 Å for Zr–O (2.10 to 2.35 Å long, and changing most at 2.33).", "For the three strongest lines above 50 cm⁻¹ by the unsettled areas, the sites with at least 15% of the kinetic energy are: O5 (25%) in the A1 line at 262 cm⁻¹; O6 (20%) in the B2 line at 576 cm⁻¹; O11 (20%) and O4 (20%) in the A1 line at 396 cm⁻¹. An element's sites are numbered in the structure's order.", "With a least direct gap of only 2.91 eV in r²SCAN, the Raman strengths are rough, and in our test a gap of 1.2 eV gave ZnO the wrong strongest line. They grow fast as a gap narrows, so any error in the gap shows in them, and a laser of 2.33 eV that is near the real gap, or above it, gives other strengths, by resonance.", "An imaginary frequency means that in r²SCAN the crystal would distort along that vibration. Moving the atoms along the vibration at 54i cm⁻¹ would lower the space group to Pmm2.", "Polar modes are given at their transverse frequencies, with only the Raman area that is scattered within about 15 cm⁻¹ of those. Their longitudinal and oblique waves scatter at other frequencies, up to 704 cm⁻¹, and are left out of the lines, the total and the shares."]}, "run_times": {"this_property": ["r²SCAN DFPT Γ-point phonons, permittivity and Born charges with their ground state (29 atoms, 64 k-points, further k-points of its own for the field's response): 3.7 min on 16 vCPUs (AMD EPYC).", "r²SCAN DFPT Raman tensors and χ⁽²⁾ with their ground state (29 atoms, 49 k-points, further k-points of its own for the field's response): 3.2 min on 16 vCPUs (Intel Xeon).", "Together these used 1.8 vCPU-hours."]}}